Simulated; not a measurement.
{"material": "Co(0001) on LiCl(001) (rock salt structure)", "family": "metal films on oxides and halides", "design": {"metal": "Co(0001)", "substrate": "LiCl(001)"}, "interface": "Co(0001) on LiCl(001) (rock salt structure)", "metal_structure": "hcp", "model": "A clean film on a clean face, at 0 K. It is strained to a common cell with at least six of its atoms to a layer, and never to a smaller one or a multiple of that, even where the two lattices match, so it usually meets the face at many different sites. The work of adhesion is the work to part them, or twice the metal's surface energy if that is less. The contact angle follows from it by the Young–Dupré equation.", "method": "r²SCAN+rVV10 with PAW at 450 eV, in the DFT code. The learned potential PET-MAD searched for the face's reconstruction and the film's placing, and DFT relaxed the lowest that it found, with the ceramic's lower half held and the film's outer layers rigid. There is no dipole correction. Each material's crystal and surface energy, and an insulator's band edges, were calculated once beforehand, and aren't among this design's timed runs.", "check_against_measurements": {"summary": "The work of adhesion was compared with published wetting, mostly read at second hand (Harding 1970, Ogino 1973, Li 1992, Gladkikh 2015, and others). Nearly all is of liquid drops, whose works were divided by 0.78, the median ratio of the liquids' measured tensions to the calculated surface energies. On 46 pairs, changes were 0.73 J/m² off, against 0.84 for predicting none, but changes of substrate alone were no better than predicting none, and Fe, Co and Ni on silica came out about 1 J/m² too low. So the least change is supported only for a change of metal. A single contact angle, fitted to all pairs, does better, at 0.60. Pairs that reacted in the laboratory were left out, though some are allowed here, such as Ti on MgO. The angle was not scored, and the height and the barrier are unchecked. Three pairs that were found later, on Y₂O₃ and BaTiO₃, were missed by 0.4 to 0.6 J/m², and leave those figures nearly as they are. Only 16 of the listed crystals were compared, so the rest are unchecked, as are films of Sb, Bi and compounds.", "properties": {"work of adhesion": {"bar": "missed, with an error in a change of 0.73 J/m² where at most 0.45 was allowed, and 73% of signs right where 80% were needed", "least_change_taken_as_resolved": "0.8 J/m²"}}, "failed": {"a work of adhesion's change between two substrates": "an error in a change of 0.68 J/m², against a bar of 0.45 and 0.60 for predicting no change"}}, "warnings": ["The pair was screened for reactions by a potential with no spin, which can miss this metal's."], "work_of_adhesion_J_per_m2": 0.44, "work_to_part_J_per_m2": 0.44, "work_to_part_before_sides_relax_J_per_m2": 0.5, "work_to_part_by_PET_MAD_J_per_m2": 0.41, "given_back_as_sides_relax_J_per_m2": {"film": 0.03, "ceramic": 0.03}, "contact_angle_degrees": 146, "metal_surface_energy_J_per_m2": 2.55, "ceramic_surface_energy_mean_of_both_faces_J_per_m2": 0.29, "first_layer_above_highest_ceramic_atom_angstrom": 2.71, "first_layer_to_nearest_ceramic_atom": {"Co–Cl": {"least_angstrom": 2.72, "mean_angstrom": 3.12, "film_atoms": 12, "film_atoms_near_the_least": 5, "near_means_within_angstrom": 0.35}, "Co–Li": {"least_angstrom": 2.95, "mean_angstrom": 3.15, "film_atoms": 12, "film_atoms_near_the_least": 10, "near_means_within_angstrom": 0.35}}, "in_the_top_angstrom_of_a_cell_of_the_bare_face": "1 Cl and 1 Li", "area_angstrom2": 64.5, "film_principal_strains": [0.0306, -0.0083], "angle_as_laid_between_film_shortest_in_plane_bond_and_face_shortest_repeat_degrees": 14.0, "k_mesh": [5, 2, 1], "electron_barrier_with_HSE06_edges_eV": 3.75, "ceramic_HSE06_gap_on_its_mesh_eV": 7.91, "barrier_range_over_the_middle_atoms_eV": 0.15, "barrier_definition": "The bulk's HSE06 conduction edge, lined up on the electrostatic potential at the slab's middle atoms, less the slab's r²SCAN+rVV10 Fermi level. The range is the span of those atoms' line-ups. That span is between single sites of a thin, relaxed slab, and isn't the mean's error. In 173 test designs the innermost atoms alone moved the mean by at most about 0.25 eV.", "bulk_HSE06_and_r2SCAN_edges_seconds_on_16_CPUs": 10, "crystals": ["LiCl is indexed in Fm-3m, with a = 5.080 Å, as DFT relaxed it. It started from the Crystallography Open Database's entry 1010326, which PET-MAD relaxed first."], "structure_relaxed_by_PET_MAD": {"cell_angstrom": [[3.592, 3.592, 0.0], [-7.184, 10.776, 0.0], [0.0, 0.0, 27.247]], "elements": ["Cl", "Cl", "Cl", "Cl", "Cl", "Li", "Li", "Li", "Li", "Li", "Cl", "Cl", "Cl", "Cl", "Cl", "Li", "Li", "Li", "Li", "Li", "Cl", "Cl", "Cl", "Cl", "Cl", "Li", "Li", "Li", "Li", "Li", "Cl", "Cl", "Cl", "Cl", "Cl", "Li", "Li", "Li", "Li", "Li", "Co", "Co", "Co", "Co", "Co", "Co", "Co", "Co", "Co", "Co", "Co", "Co", "Co", "Co", "Co", "Co", "Co", "Co", "Co", "Co", "Co", "Co", "Co", "Co", "Co", "Co", "Co", "Co", "Co", "Co", "Co", "Co", "Co", "Co", "Co", "Co", "Co", "Co", "Co", "Co", "Co", "Co", "Co", "Co", "Co", "Co", "Co", "Co"], "positions_angstrom": [[-1.797, 8.977, 5.5], [-5.389, 8.977, 5.5], [-5.389, 12.569, 5.5], [1.795, 5.385, 5.5], [-1.797, 5.385, 5.5], [-3.594, 7.181, 5.667], [-3.594, 10.773, 5.667], [-3.594, 14.365, 5.667], [-0.002, 3.589, 5.667], [-0.002, 7.181, 5.667], [-3.592, 7.184, 8.105], [-3.592, 10.776, 8.105], [0.0, 0.0, 8.105], [-0.0, 3.592, 8.105], [-0.0, 7.184, 8.105], [-1.796, 8.98, 8.105], [-5.388, 8.98, 8.105], [1.796, 1.796, 8.105], [1.796, 5.388, 8.105], [-1.796, 5.388, 8.105], [-1.853, 9.06, 10.8], [-5.385, 8.997, 10.852], [1.869, 1.744, 10.788], [1.847, 5.357, 10.659], [-1.841, 5.455, 10.676], [-3.593, 7.205, 10.554], [-3.588, 10.792, 10.506], [-0.001, 0.019, 10.554], [-0.02, 3.628, 10.591], [0.03, 7.175, 10.613], [-3.641, 7.289, 13.474], [-3.566, 10.819, 13.836], [3.638, 3.594, 13.456], [-0.003, 3.629, 13.054], [0.042, 7.185, 13.094], [-1.648, 8.868, 13.353], [-5.379, 9.035, 13.424], [1.664, 1.95, 13.351], [1.774, 5.436, 13.382], [-1.728, 5.355, 13.374], [-5.633, 23.715, 16.01], [-7.436, 21.921, 15.8], [-5.063, 21.348, 15.974], [-6.855, 19.554, 15.976], [-4.482, 18.981, 15.983], [-2.12, 18.391, 15.975], [-6.28, 17.178, 15.96], [-3.898, 16.614, 15.969], [-1.529, 16.023, 16.027], [-3.329, 14.223, 15.792], [-8.066, 24.392, 15.872], [-9.899, 22.561, 15.883], [-7.095, 23.333, 17.786], [-8.843, 21.585, 17.792], [-6.473, 20.964, 17.802], [-4.666, 22.75, 17.844], [-5.856, 18.559, 17.837], [-3.455, 17.946, 17.846], [-4.066, 20.347, 17.837], [-5.272, 16.172, 17.82], [-2.89, 15.54, 17.815], [-1.047, 17.379, 17.82], [-9.458, 23.952, 17.713], [-7.648, 25.729, 17.839], [-5.676, 23.763, 19.744], [-7.472, 21.967, 19.744], [-5.077, 21.368, 19.744], [-6.873, 19.572, 19.744], [-4.479, 18.974, 19.744], [-2.084, 18.375, 19.744], [-6.275, 17.178, 19.744], [-3.88, 16.579, 19.744], [-1.485, 15.98, 19.744], [-3.281, 14.184, 19.744], [-8.071, 24.362, 19.744], [-9.867, 22.566, 19.744], [-7.073, 23.364, 21.747], [-8.869, 21.568, 21.747], [-6.474, 20.969, 21.747], [-4.678, 22.765, 21.747], [-5.876, 18.574, 21.747], [-3.481, 17.976, 21.747], [-4.08, 20.37, 21.747], [-5.277, 16.18, 21.747], [-2.882, 15.581, 21.747], [-1.086, 17.377, 21.747], [-9.468, 23.962, 21.747], [-7.672, 25.758, 21.747]]}, "structure_relaxed_by_DFT": {"cell_angstrom": [[3.592, 3.592, 0.0], [-7.184, 10.776, 0.0], [0.0, 0.0, 27.247]], "elements": ["Cl", "Cl", "Cl", "Cl", "Cl", "Li", "Li", "Li", "Li", "Li", "Cl", "Cl", "Cl", "Cl", "Cl", "Li", "Li", "Li", "Li", "Li", "Cl", "Cl", "Cl", "Cl", "Cl", "Li", "Li", "Li", "Li", "Li", "Cl", "Cl", "Cl", "Cl", "Cl", "Li", "Li", "Li", "Li", "Li", "Co", "Co", "Co", "Co", "Co", "Co", "Co", "Co", "Co", "Co", "Co", "Co", "Co", "Co", "Co", "Co", "Co", "Co", "Co", "Co", "Co", "Co", "Co", "Co", "Co", "Co", "Co", "Co", "Co", "Co", "Co", "Co", "Co", "Co", "Co", "Co", "Co", "Co", "Co", "Co", "Co", "Co", "Co", "Co", "Co", "Co", "Co", "Co"], "positions_angstrom": [[-1.797, 8.977, 5.5], [-5.389, 8.977, 5.5], [-5.389, 12.569, 5.5], [1.795, 5.385, 5.5], [-1.797, 5.385, 5.5], [-3.594, 7.181, 5.667], [-3.594, 10.773, 5.667], [-3.594, 14.365, 5.667], [-0.002, 3.589, 5.667], [-0.002, 7.181, 5.667], [-3.592, 7.184, 8.105], [-3.592, 10.776, 8.105], [0.0, 0.0, 8.105], [0.0, 3.592, 8.105], [0.0, 7.184, 8.105], [-1.796, 8.98, 8.105], [-5.388, 8.98, 8.105], [1.796, 1.796, 8.105], [1.796, 5.388, 8.105], [-1.796, 5.388, 8.105], [-1.811, 8.981, 10.64], [-5.398, 8.974, 10.655], [1.796, 1.782, 10.637], [1.798, 5.376, 10.633], [-1.808, 5.389, 10.634], [-3.609, 7.187, 10.609], [-3.601, 10.768, 10.651], [-0.001, -0.013, 10.607], [-0.013, 3.594, 10.627], [0.001, 7.172, 10.622], [-3.62, 7.188, 13.161], [-3.622, 10.772, 13.246], [3.584, 3.573, 13.163], [-0.012, 3.587, 13.154], [0.002, 7.164, 13.138], [-1.79, 8.933, 13.117], [-5.396, 8.983, 13.21], [1.75, 1.794, 13.102], [1.798, 5.375, 13.157], [-1.813, 5.39, 13.147], [-5.642, 23.76, 16.022], [-7.433, 21.952, 15.873], [-5.038, 21.37, 15.968], [-6.845, 19.566, 15.979], [-4.45, 18.971, 15.965], [-2.066, 18.37, 15.978], [-6.251, 17.178, 15.939], [-3.846, 16.591, 15.959], [-1.458, 15.985, 16.032], [-3.256, 14.184, 15.852], [-8.018, 24.378, 15.92], [-9.844, 22.557, 15.97], [-7.03, 23.319, 17.856], [-8.79, 21.55, 17.868], [-6.415, 20.943, 17.852], [-4.617, 22.73, 17.892], [-5.811, 18.541, 17.87], [-3.414, 17.936, 17.876], [-4.018, 20.332, 17.867], [-5.221, 16.155, 17.866], [-2.834, 15.534, 17.862], [-1.006, 17.355, 17.869], [-9.409, 23.943, 17.833], [-7.602, 25.712, 17.882], [-5.669, 23.782, 19.912], [-7.465, 21.986, 19.912], [-5.071, 21.387, 19.912], [-6.867, 19.591, 19.912], [-4.472, 18.992, 19.912], [-2.077, 18.394, 19.912], [-6.268, 17.196, 19.912], [-3.873, 16.598, 19.912], [-1.479, 15.999, 19.912], [-3.275, 14.203, 19.912], [-8.064, 24.38, 19.912], [-9.86, 22.584, 19.912], [-7.066, 23.382, 21.916], [-8.862, 21.586, 21.916], [-6.468, 20.988, 21.916], [-4.672, 22.784, 21.916], [-5.869, 18.593, 21.916], [-3.474, 17.994, 21.916], [-4.073, 20.389, 21.916], [-5.27, 16.198, 21.916], [-2.876, 15.6, 21.916], [-1.08, 17.396, 21.916], [-9.461, 23.981, 21.916], [-7.665, 25.777, 21.916]]}, "run_times": ["search of a film's placings with PET-MAD (88 atoms): 79 s on 16 vCPUs (AMD EPYC).", "r²SCAN+rVV10 relaxation of a slab, 5 runs (40 to 88 atoms): 48 to 917 s each on 16 vCPUs (AMD EPYC, Intel Xeon).", "r²SCAN+rVV10 levels of a slab (88 atoms): 118 s on 16 vCPUs (Intel Xeon)."]}